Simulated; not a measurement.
{"formula": "Ba2Ga2SiO7", "space_group": "P2_1", "property": "Pockels effect", "method": {"name": "r²SCAN perturbation theory for χ⁽²⁾, the Raman tensors, the Born charges and the vibrations at Γ, in a clamped cell at 0 K and at low optical frequency", "program": "The DFT code, with our own scripts for combining those by Veithen, Gonze and Ghosez's formula", "known_error": "In our tests on ten bulk crystals with gaps over 1.5 eV in r²SCAN, a main entry was typically 16% from the measured one and 0.6 to 1.3 times it, but three or four times off against films of AlN and GaN, and other entries were rougher."}, "notes": ["r is in Voigt's notation, with x, y and z along a, b and c. Symmetry gives the entries that aren't listed, and all change sign in the inverted crystal.", "Each largest value is over all polarisations of the light and directions of the field. The field's sense, which isn't given, is the one that makes r positive, and its parts' signs follow that.", "A field E changes the refractive index n by −n³rE/2.", "A direction in square brackets is a lattice vector's.", "The electrons' and the ions' parts are given for the six largest entries only.", "The remaining notes are on the crystal's structure and ground state.", "The gap in r²SCAN is typically 20 to 30% too narrow, by our tests."], "structure": {"cell": {"a": 5.602, "b": 8.142, "c": 8.146, "beta": 89.99}, "sites": [["Ba", "2a", 0.0022, 0, 0.0919], ["Ba", "2a", 0.0144, 0.6757, 0.4176], ["Ga", "2a", 0.4751, 0.4773, 0.6082], ["Ga", "2a", 0.4994, 0.3354, 0.2456], ["Si", "2a", 0.4616, 0.1953, 0.8902], ["O", "2a", 0.2064, 0.9796, 0.3869], ["O", "2a", 0.2531, 0.6953, 0.1038], ["O", "2a", 0.3129, 0.6654, 0.6808], ["O", "2a", 0.318, 0.4144, 0.4157], ["O", "2a", 0.3307, 0.2518, 0.0647], ["O", "2a", 0.3386, 0.0158, 0.8441], ["O", "2a", 0.3494, 0.3217, 0.7543]], "relaxed_in": "r²SCAN", "starting_structure": "a guess, made by putting other elements into another crystal's structure, and relaxing or resizing it with learned potentials"}, "values": {"largest_r_pm_per_V": 0.55, "largest_n3r_pm_per_V": 2.99, "largest_n3r_over_the_permittivity_along_the_field_pm_per_V": 0.33, "of_the_largest_r": {"light_polarised": "along [101]", "field": "along b", "electrons_part_pm_per_V": -0.03, "ions_part_pm_per_V": 0.58, "clamped_permittivity_along_the_field": 9.02, "vibrations_that_give_most": [{"frequency_cm-1": 238, "part_pm_per_V": 0.83, "kinetic_energy": "88% on O and 11% on Ga"}, {"frequency_cm-1": 294, "part_pm_per_V": -0.47, "kinetic_energy": "86% on O"}]}, "r_pm_per_V": {"r32": 0.36, "r52": 0.3, "r63": 0.29, "r41": -0.21, "r22": -0.13, "r61": 0.09, "r12": 0.07, "r43": 0.03}, "electrons_parts_pm_per_V": {"r32": -0.01, "r52": -0.05, "r63": -0.05, "r41": -0.05, "r22": 0.11, "r61": 0.06}, "ions_parts_pm_per_V": {"r32": 0.37, "r52": 0.35, "r63": 0.34, "r41": -0.16, "r22": -0.24, "r61": 0.03}, "refractive_indices_for_light_polarised": {"at θ = 23° from z and φ = 180° from x": 1.757, "along b": 1.757, "at θ = 67° from z and φ = 0° from x": 1.762}}, "ground_state": {"method": "r²SCAN", "program": "dft", "energy_above_hull_meV_per_atom": 0, "magnetic_order": "none"}, "notes_on_the_results": {"notes": ["The electrons' response keeps r²SCAN's own gap, which is about 4.0 eV on its k-mesh, though a mesh can miss the band edges. The cell is clamped, as above its acoustic resonances, so the part that a piezoelectric strain adds is left out.", "The product n³r is largest for about the same light and field as r.", "The ratio of n³r to the clamped permittivity along the field is largest for about the same light and field as r."]}, "run_times": {"this_property": ["r²SCAN DFPT Raman tensors and χ⁽²⁾ with their ground state (24 atoms, 12 k-points, 45-point k-mesh for the density and further k-points of its own for the field's response): 3.4 min on 16 vCPUs (AMD EPYC).", "r²SCAN DFPT Γ-point phonons, permittivity and Born charges with their ground state (24 atoms, 24 k-points, further k-points of its own for the field's response): 75 s on 16 vCPUs (AMD EPYC).", "Together these used 74 vCPU-minutes."]}}